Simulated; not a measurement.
{"formula": "CsReO4", "space_group": "Pnma", "property": "effective masses", "method": {"name": "r²SCAN without spin–orbit coupling or phonons, as the bare bands' conductivity masses, averaged over each edge's carriers at 300 K", "program": "The DFT code and BoltzTraP2 26.3.1"}, "notes": ["A carrier's mass is the harmonic mean over directions.", "The distance to the next band is the least at one k-point, among the states within 0.1 eV of the edge.", "A density-of-states mass gives the effective density of states at 300 K, and can lie under the conductivity mass where a band isn't parabolic.", "Coordinates of k are in the reciprocal axes of the conventional cell.", "The remaining notes are on the crystal's structure and ground state.", "The gap in r²SCAN is typically 20 to 30% too narrow, by our tests."], "caution": "Some of these results are doubtful; see the notes after them.", "values": {"electron_mass_mₑ": 7.2, "electron_masses_by_direction_mₑ": {"along b": 4.2, "along c": 10, "along a": 13}, "electron_density_of_states_mass_mₑ": 5.9, "effective_density_of_conduction_states_at_300_K_per_cm3": 3.6e+20, "conduction_bottom_at": "Γ", "distance_to_the_next_conduction_band_eV": 0.0, "hole_mass_mₑ": 19, "hole_masses_by_direction_mₑ": {"along b": 9.9, "along a": 37, "along c": 38}, "hole_density_of_states_mass_mₑ": 21, "effective_density_of_valence_states_at_300_K_per_cm3": 2.4e+21, "valence_top_at": "near k = (0.32, 0, 0)", "distance_to_the_next_valence_band_eV": 0.0}, "structure": {"cell": {"a": 5.719, "b": 6.04, "c": 14.295}, "sites": [["Cs", "4c", 0.0267, 0.25, 0.1286], ["Re", "4c", 0.4543, 0.25, 0.882], ["O", "4c", 0.1266, 0.25, 0.5187], ["O", "4c", 0.1615, 0.25, 0.9136], ["O", "8d", 0.0134, 0.0163, 0.6836]], "relaxed_in": "r²SCAN", "starting_structure": "a calculated one from the Materials Project"}, "ground_state": {"method": "r²SCAN", "program": "dft", "energy_above_hull_meV_per_atom": 0, "magnetic_order": "none"}, "notes_on_the_results": {"on_the_method": {"known_error": "We have no test on bands as narrow as its electrons' and holes', whose masses depend strongly on the functional, and whose real carriers often hop as small polarons."}}, "run_times": {"this_property": ["r²SCAN single point with band energies, 5 runs (24 atoms, 18 k-points): from 7 s (bands at 21 k-points) to 49 s (bands at 320 k-points) on 16 vCPUs (AMD EPYC), summing to 2.2 min.", "r²SCAN single point with band energies (24 atoms, 18 k-points, bands at 1 k-point): 9 s on 4 vCPUs (AMD EPYC).", "BoltzTraP2, band interpolation and Boltzmann transport (24 atoms, 21 bands, 179 irreducible k-points): 5 s on 4 vCPUs (AMD EPYC).", "Together these used 36 vCPU-minutes."]}}